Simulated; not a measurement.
{"formula": "BiSbOSe2", "space_group": "P4/nmm", "property": "relaxed structure and formation energy", "method": {"name": "r²SCAN+rVV10", "program": "dft", "known_error": "On layered crystals in our tests, it missed measured formation enthalpies by 0.08 eV per atom and volumes by 1.9% on average. Its competing phases and elements may have used one too. Put on one zero, their energies agreed within 0.13 meV per atom in nine of ten, but about one magnetic run in fifty ended in another state."}, "notes": ["A learned potential took the relaxation's first steps, and DFT finished it. No distortion of lower symmetry was looked for, except any that an order of spins or orbitals brings, so the crystal may be unstable against one.", "The values with spin–orbit coupling rest on a further run, with no atom moved. All the others leave it out. In our tests on four compounds of Pb, formation energies lay 0.12 eV per atom below measured enthalpies on average without the coupling, and 0.03 below with it.", "The hull is built from a list of measured and predicted phases of these elements, in the same method. Most of those were relaxed by a learned potential and then loosely by DFT, which in a few left the potential's cell as it was.", "Without spin–orbit coupling, which lowers free atoms of Tl, Pb, Bi and Po, the cohesive energy is too high.", "A label such as Se1 counts that element's sites, in the structure's order.", "Our list of phases has no other structure of this formula, so none was compared.", "Its two gaps alone don't show whether spin–orbit coupling has inverted the bands.", "Without spin–orbit coupling, the gap in r²SCAN+rVV10 of a compound of Pb, Bi or Po can be far wider than the real one, as it is in PbTe and Bi₂Te₃."], "caution": "Some of these results are doubtful; see the notes after them.", "values": {"formation_energy_eV_per_atom": -0.695, "energy_above_hull_meV_per_atom": 56, "cohesive_energy_eV_per_atom": 3.41, "band_gap_eV": 0.05, "gap_is_direct": true, "least_direct_gap_eV": 0.05, "density_g_per_cm3": 7.33, "volume_Å3_per_atom": 22.85, "magnetic_order": "none", "formation_energy_with_spin_orbit_eV_per_atom": -0.604, "band_gap_with_spin_orbit_eV": 0.07, "least_direct_gap_with_spin_orbit_eV": 0.07, "dimensions_of_bonding": 2, "is_polar": false, "nearest_neighbours_Å": {"Bi–O": 2.35, "Sb–Se": 2.54}, "neighbours": {"Bi": "4 O at 2.35 Å and 4 Se at 3.18 Å", "Sb": "6 Se (1 at 2.54, 4 at 2.85 and 1 at 3.48 Å) [SbSe₅ square pyramid]", "O": "4 Bi at 2.35 Å", "Se1": "5 Sb (4 at 2.85 and 1 at 3.48 Å)", "Se2": "1 Sb at 2.54 Å and 4 Bi at 3.18 Å"}, "shortest_distances_of_other_pairs_Å": {"Bi–Bi": 3.76, "Sb–Sb": 4.0}, "lowest_mixture_of_other_formulas": [{"formula": "Bi2Se3", "space_group": "R-3m", "share_of_atoms": 0.5, "formation_energy_eV_per_atom": -0.439, "structure_is_from": "the Materials Project"}, {"formula": "Sb2O3", "space_group": "Pccn", "share_of_atoms": 0.333, "formation_energy_eV_per_atom": -1.449, "structure_is_from": "the Materials Project"}, {"formula": "Sb2Se3", "space_group": "Pnma", "share_of_atoms": 0.167, "formation_energy_eV_per_atom": -0.289, "structure_is_from": "the Materials Project"}], "energy_above_that_mixture_meV_per_atom": 56}, "structure": {"origin_choice": 2, "cell": {"a": 3.995, "c": 14.318}, "sites": [["Bi", "2c", 0.25, 0.25, 0.0866], ["Sb", "2c", 0.25, 0.25, 0.6341], ["O", "2a", 0.75, 0.25, 0], ["Se", "2c", 0.25, 0.25, 0.3907], ["Se", "2c", 0.25, 0.25, 0.8115]], "relaxed_in": "r²SCAN+rVV10", "before_relaxation": {"source": "a calculated one from the Alexandria database", "space_group": "P4/nmm", "origin_choice": 2, "cell": {"a": 4.031, "c": 14.652}, "sites": [["Bi", "2c", 0.25, 0.25, 0.0859], ["Sb", "2c", 0.25, 0.25, 0.6357], ["O", "2a", 0.75, 0.25, 0], ["Se", "2c", 0.25, 0.25, 0.3925], ["Se", "2c", 0.25, 0.25, 0.8117]]}}, "notes_on_the_results": {"notes": ["With a gap as narrow as this crystal's, r²SCAN+rVV10 can put the wrong valley lowest, as it does in Ge.", "Through its 4 O and 4 Se, Bi shares faces with 4 Bi, edges with 4 Bi, and corners with 4 Bi and 4 Sb. Through its 6 Se, Sb shares edges with 8 Sb, and corners with 4 Bi and 4 Sb (Sb–Se–Sb 166°).", "The strongest bonds, judged by their lengths, form layers, and the shortest contact between those is Sb–Se at 3.48 Å.", "The formation energy is relative to rhombohedral Bi, rhombohedral Sb, O₂ molecules and trigonal Se.", "The Sb₂O₃ in the mixture lies 4 meV per atom below its usual form, which is in space group Fd-3m (COD 9007609).", "No moments survive from a start with parallel spins.", "The band gap is direct, at a point near k = (0.48, 0, 0.11). Here k is in the reciprocal axes of the conventional cell."]}, "run_times": {"relaxation_and_ground_state": ["The learned potential PET-MAD, first guess at the structure, which DFT may not use (10 atoms): 19 s on 4 vCPUs (AMD EPYC).", "r²SCAN+rVV10 single point, 4 runs (10 atoms): from 9 s (50 k-points, spin-polarised, light settings) to 14 s (36 k-points, spin-polarised) on 4 vCPUs (AMD EPYC), summing to 44 s.", "r²SCAN+rVV10 relaxation (10 atoms, 72 k-points, 8 steps): 24 s on 4 vCPUs (AMD EPYC).", "r²SCAN+rVV10 relaxation (10 atoms, 196 k-points, 5 steps): 11 s on 16 vCPUs (AMD EPYC).", "r²SCAN+rVV10 single point with band energies, 2 runs (10 atoms, 128 k-points): 10 s (bands at 81 k-points) and 12 s (bands at 59 k-points) on 16 vCPUs (AMD EPYC).", "r²SCAN+rVV10 single point with band energies, 4 runs (10 atoms, 128 k-points): from 11 s (bands at 6 k-points) to 21 s (bands at 50 k-points) on 4 vCPUs (AMD EPYC), summing to 62 s.", "r²SCAN+rVV10+SOC single point with band energies, 2 runs (10 atoms, 50 k-points): 12 s (bands at 12 k-points) and 41 s (with a search for the band edges over many further k-points) on 16 vCPUs (AMD EPYC).", "Together these used 33 vCPU-minutes."]}}